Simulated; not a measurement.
{"formula": "InBr3", "space_group": "C2/m", "property": "relaxed structure and ground state", "method": {"name": "vdW-DF-cx", "program": "VASP 6.6.1", "in_general": "The crystal is relaxed with density functional theory in VASP, a plane-wave PAW code, using vdW-DF-cx, a nonlocal van der Waals functional, with spin. DFT starts from a learned potential's guess (PET-MAD or PET-OMat) where that lies near the starting structure, and from the starting structure too where the guess goes far. A few collinear magnetic orders are tried wherever a moment survives, and the relaxation keeps the starting symmetry unless such an order lowers it. All this is at 0 K, for perfectly ordered crystals, without zero-point energy, spin–orbit coupling or a Hubbard U. VASP gives the energies, forces and stresses, and our own optimiser moves the atoms and the cell, with the stress corrected for the finite cutoff."}, "values": {"volume_Å3_per_atom": 31.41, "density_g_per_cm3": 4.69, "formation_energy_eV_per_atom": -0.825, "band_gap_eV": 2.42, "least_direct_gap_eV": 2.53, "magnetic_order": "none"}, "structure": {"cell": {"a": 6.743, "b": 11.673, "c": 6.748, "beta": 108.88}, "sites": [["In", "4g", 0, 0.1666, 0], ["Br", "4i", 0.2316, 0, 0.2457], ["Br", "8j", 0.2481, 0.173, 0.7566]], "relaxed_in": "vdW-DF-cx", "starting_structure": "a measured one from the Crystallography Open Database", "before_relaxation": {"space_group": "C2/m", "cell": {"a": 6.646, "b": 11.641, "c": 6.633, "beta": 108.99}, "sites": [["In", "4g", 0, 0.1666, 0], ["Br", "4i", 0.2309, 0, 0.2462], ["Br", "8j", 0.2466, 0.1746, 0.7579]]}}, "measured": ["Measured at an unlisted temperature: a = 6.646 Å, b = 11.641 Å, c = 6.633 Å and β = 108.99° (Staffel and Meyer, Zeitschrift für anorganische und allgemeine Chemie 563, 27, 1988; COD 1539511). The relaxed volume is 3.6% larger. In the measured cell, the relaxed fractional coordinates put every atom within 0.03 Å of its measured place."], "notes_on_the_results": {"notes": ["Relaxed InBr₃: space group C2/m, 8 atoms in the primitive cell, 31.41 Å³ per atom, 4.69 g/cm³", "Neighbours: In has 6 Br at 2.70 Å [InBr₆ octahedron]. Br1 has 2 In at 2.70 Å (92° apart). Br2 has 2 In at 2.70 Å (92° apart). The shortest In–In distance is 3.89 Å.", "The strongest bonds, judged by their lengths, form layers, and the shortest contact between those is Br–Br at 3.91 Å.", "Formation energy: −0.825 eV per atom, from tetragonal In (space group I4/mmm) and solid Br₂ (space group Cmce).", "Magnetism: no moments survive from a start with parallel spins.", "Band gap (vdW-DF-cx): 2.42 eV, indirect, from the zone-boundary point k = (0, 1, 0) to Γ. The least direct gap is 2.53 eV, at Γ. Here k is in the reciprocal axes of the conventional cell."]}, "run_times": {"this_calculation": ["VASP, vdW-DF-cx single point (8 atoms, 3×3×3 k-mesh, spin-polarised, light settings): 39 s on 16 vCPUs (AMD EPYC).", "The learned potential PET-OMat, finite-difference Hessian to precondition DFT's relaxation, 2 runs (8 atoms): 7 to 10 s each on 4 vCPUs (AMD EPYC).", "VASP, vdW-DF-cx relaxation, 2 runs (8 atoms): 1.9 min (84 k-points, 3 steps) and 2.1 min (3×3×3 k-mesh, 4 steps) on 16 vCPUs (AMD EPYC).", "VASP, vdW-DF-cx single point with band energies (8 atoms, 36 k-points, bands at 79 k-points): 93 s on 16 vCPUs (AMD EPYC).", "Together these used 1.7 vCPU-hours."]}}